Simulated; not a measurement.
{"step": "(Cp)* + O* → cyclo[CCHCHCHCH]* + OH*", "abbreviations": {"Cp": "cyclopentadienyl, C5H5"}, "face": "Ru(10-15)", "about": "Part of a network of reactions for the thermal atomic layer deposition of Ru on itself. The slab was cut from the crystal at rev-vdW-DF2's lattice (a = 2.711, c = 4.276 Å), and is 7.2 Å thick, with its lowest 50% of atoms held. It has narrow (0001) terraces, between steps of both close-packed sorts. In rev-vdW-DF2's tests of this slab with Cl, CO and an adatom, a finer k-mesh than the energies' moved an energy of adsorption by up to 0.01 eV (0.6%), a wider cell (where the site was the same) by 0.01 eV (0.6%), and more held layers by 0.13 eV (7.0%), where the percentages are of those energies' mean size.", "method": "Plane-wave PAW DFT in our DFT code. rev-vdW-DF2 made the structures and vibrations, from starts that learned potentials proposed, and r²SCAN+rVV10, optB88-vdW and RPBE are single points on those structures. optB88-vdW is close kin to rev-vdW-DF2, so their agreement shows little, and RPBE has no dispersion, so it binds large fragments too weakly. A star marks what is adsorbed. Each fragment is alone in its cell on a clean face, where a film that grows is crowded and rough. Energies are electronic, with no zero-point energy unless they say so. The slab is Ru80, with its lowest 40 atoms held, in a cell of 1.35 nm² by 22.5 Å, with a dipole correction. Its k-mesh is 2×2 shifted for structures and 3×3 for energies, which are extrapolated from a Gaussian smearing of 0.2 eV. Each energy had a search for lower electronic states. rev-vdW-DF2's also tested for a magnet, and the other methods have spin only where it found one. Wavenumbers are with the slab held still, so by the reduced mass the stretch of a bond to one of its atoms is too low, by up to about half where that atom is much the lighter. Reactants and products are each at their lowest found, and apart, from runs that aren't among those timed here. Atoms count as bonded within 1.22 times the sum of their covalent radii plus 0.1 Å, and hollows of different stacking aren't told apart.", "search": "The learned potential PET-MAD began 18 scans and 40 guesses with the bonds half made, and refined the lowest, which it also tried at 24 other places. Another learned potential climbed from 32 copies of the lowest tops. DFT tried 4 of the lowest paths, and a lower one may exist. Moves between sites and conformers are taken to be faster than the step. One calculator jumped between all these structures, which is the likely cause of any warning on its trajectory's energy.", "known_errors": ["Against 15 barriers of small molecules on Ru, Rh, Ir and NiAl, derived from measurements (three are those of functionals that match molecular beams, one of them RPBE), the mean absolute error was 0.41 eV (46% of the mean size) in rev-vdW-DF2, 0.50 (55%) in r²SCAN+rVV10, 0.35 (39%) in optB88-vdW and 0.16 (18%) in RPBE. On average rev-vdW-DF2 put the 7 from the gas 0.56 eV (77%) too low, the 5 splittings on the surface 0.29 eV (31%) too low and the 3 recombinations 0.28 eV (22%) too high. In rev-vdW-DF2, 29 differences between them of over 0.2 eV (0.87 on average) were 58% off, and 86% had the right sign. So rev-vdW-DF2 missed our pass mark (0.2 eV and 25%, with differences under 50% off and 85% right in sign). RPBE met it. Trends between faces are barely tested. No measured case had a halogen, a precursor or a large ligand, or was on Mo or a silicide.", "A random 162 steps were searched again on PET-MAD alone, about three times as hard and from another seed. In rev-vdW-DF2 its top was over 0.1 eV lower (about 14% of a typical barrier) in 24, and that much higher in 11. Only 10 of the lower ones were converged saddles that lead to the products, and those were at most 0.5 eV lower.", "As a test of the program alone, VASP made r²SCAN+rVV10 single points on the same structures for 1099 steps of smaller fragments without spin. Its barriers differed from our DFT code's by a mean 0.004 eV (0.6% of their mean size), and by at most 0.03."], "outcome": "The top is a saddle that was converged on DFT's forces, with a negative curvature along its mode. DFT relaxations from its two sides gave the structures before and after it. Those could stop at 0.05 eV/Å, so either may be a shelf and no true minimum.", "top_above_the_reactants_eV": {"rev-vdW-DF2": 1.48, "r²SCAN+rVV10": 1.46, "optB88-vdW": 1.61, "RPBE": 1.85, "range": "0.39 eV, 24% of their mean size (0.15 eV without RPBE)"}, "reaction_energy_eV": {"rev-vdW-DF2": 0.08, "r²SCAN+rVV10": -0.04, "optB88-vdW": 0.17, "RPBE": 0.32, "range": "0.36 eV, 236% of their mean size (0.21 eV without RPBE)", "signs": "differ"}, "rates": {"about": "By transition-state theory, at kT/h over the highest in free energy of the top and the two sides, with no tunnelling, diffusion or count of equivalent paths. Where two fragments meet, a constant is per site, and is to be multiplied by both coverages. The adsorbate's atoms vibrate harmonically on a rigid slab, with imaginary modes and those under 50 cm⁻¹ raised to that, which understates the entropy of what is loosely bound.", "°C": [200, 300, 400], "forward": {"rev-vdW-DF2_zero_point_change_to_the_top_eV": -0.19, "rev-vdW-DF2_prefactor_over_the_top_at_300_°C_per_s": "7.0e+12", "log10_rate_constant_per_s": {"rev-vdW-DF2": [-0.9, 1.5, 3.3], "r²SCAN+rVV10": [-0.8, 1.7, 3.4], "optB88-vdW": [-2.4, 0.4, 2.3], "RPBE": [-5.0, -1.8, 0.5], "range": [4.2, 3.5, 2.9], "range_without_RPBE": [1.6, 1.3, 1.1]}}, "backward": {"rev-vdW-DF2_zero_point_change_to_the_top_eV": -0.14, "rev-vdW-DF2_prefactor_over_the_top_at_300_°C_per_s": "4.8e+12", "log10_rate_constant_per_s": {"rev-vdW-DF2": [-0.7, 1.6, 3.3], "r²SCAN+rVV10": [-1.9, 0.7, 2.5], "optB88-vdW": [-1.2, 1.3, 3.0], "RPBE": [-2.2, 0.4, 2.2], "range": [1.5, 1.2, 1.1], "range_without_RPBE": [1.2, 0.9, 0.8]}}}, "in_rev-vdW-DF2": {"apart": {"(Cp)*": "C to 1 Ru (×4); C to 2 Ru", "O*": "O to 2 Ru", "cyclo[CCHCHCHCH]*": "C to 3 Ru; C to 2 Ru (×2); C to 1 Ru (×2)", "OH*": "O to 2 Ru"}, "along_the_path": {"before": {"eV_against_the_top_on_the_structures_mesh": -1.22, "parting_C3–H4_Å": 1.16, "forming_H4–O11_Å": 3.01, "bonded": "C to 2 Ru (×3); H to 1 Ru; C to 1 Ru (×2); O to 2 Ru"}, "top": {"eV_against_the_top_on_the_structures_mesh": 0.0, "parting_C3–H4_Å": 1.44, "forming_H4–O11_Å": 1.31, "bonded": "C to 2 Ru (×2); C to 1 Ru (×3); H to 1 Ru; O to 3 Ru"}, "after": {"eV_against_the_top_on_the_structures_mesh": -1.27, "parting_C3–H4_Å": 3.46, "forming_H4–O11_Å": 0.98, "bonded": "C to 2 Ru (×2); C to 3 Ru; C to 1 Ru (×2); O to 2 Ru"}}, "at_the_top": {"bonds_to_the_slab_Å": {"C1–Ru(s)": [2.5, 2.5], "C3–Ru(s)": [2.14], "H4–Ru(s)": [1.95], "C5–Ru(s)": [2.5, 2.5], "C7–Ru(s)": [2.16], "C9–Ru(s)": [2.16], "O11–Ru(s)": [2.11, 2.11, 2.2]}, "own_bonds_Å": {"C1–C3": 1.46, "C3–C5": 1.46, "C5–C7": 1.45, "C1–C9": 1.45, "C7–C9": 1.46}, "bader_charge_e": -1.22, "bader_charges_e": {"C1": -0.15, "C3": -0.34, "C5": -0.15, "C7": -0.14, "C9": -0.14, "O11": -0.94}, "work_function_eV": {"clean": 4.87, "with_it": 4.58}, "d_band_centre_of_the_bonded_atoms_when_clean_eV": -1.42, "largest_move_of_a_slab_atom_Å": 0.12, "wavenumbers_cm-1": "1627i 95 151 165 207 262 283 290 355 473 534 565 698 714 748 771 826 831 933 953 1000 1019 1022 1153 1229 1234 1292 1302 1342 3039 3049 3068 3070", "structure_Å": "C1 0.00 0.00 1.02; H2 -0.55 0.92 1.21; C3 -0.66 -1.25 0.66; H4 -1.99 -1.40 1.20; C5 0.25 -2.33 1.03; H6 -0.08 -3.36 1.21; C7 1.40 -1.76 1.71; H8 1.97 -2.29 2.48; C9 1.24 -0.31 1.70; H10 1.68 0.34 2.48; O11 -3.29 -1.53 1.23; Ru(s) -0.18 0.18 -1.46; Ru(s) 2.19 0.41 -0.10; Ru(s) -2.28 -1.42 -0.73; Ru(s) 0.12 -2.54 -1.46; Ru(s) 2.48 -2.26 -0.10; Ru(s) -4.49 -0.31 0.00; Ru(s) -4.20 -2.99 0.01"}}, "run_times": ["a search for a fragment's poses with the learned potential PET-MAD (90 atoms): 743 s on 16 vCPUs (AMD EPYC).", "a search for a step's saddles with the learned potential PET-MAD (91 atoms): 1,328 s on 16 vCPUs (Intel Xeon).", "rev-vdW-DF2 search for a saddle and its ends in our DFT code, with the learned potential PET-MAD choosing the steps, 2 runs (91 atoms): 802 to 879 s each on 16 vCPUs (AMD EPYC, Intel Xeon).", "rev-vdW-DF2 relaxation of a slab in our DFT code (80 atoms): 45 s on 16 vCPUs (AMD EPYC).", "rev-vdW-DF2 single point on a slab in our DFT code, with a search for lower electronic states, 3 runs (80 to 91 atoms): 29 to 487 s each on 16 vCPUs (AMD EPYC).", "r²SCAN+rVV10 single point on a slab in our DFT code, with a search for lower electronic states, 2 runs (80 to 91 atoms): 156 to 249 s each on 16 vCPUs (AMD EPYC).", "optB88-vdW single point on a slab in our DFT code, with a search for lower electronic states, 2 runs (80 to 91 atoms): 52 to 54 s each on 16 vCPUs (AMD EPYC).", "RPBE single point on a slab in our DFT code, with a search for lower electronic states, 2 runs (80 to 91 atoms): 37 to 45 s each on 16 vCPUs (AMD EPYC).", "searches for saddles and their ends with a learned potential, and not DFT (91 atoms): 23 s on one shared H100.", "rev-vdW-DF2 force constants of an adsorbate by finite differences in our DFT code, 2 runs (91 atoms): 1,034 to 1,071 s each on 16 vCPUs (AMD EPYC)."]}